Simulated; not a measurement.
{"formula": "AlN", "space_group": "P4_2/mnm", "property": "spin–orbit splittings at the band edges", "method": {"name": "r²SCAN with spin–orbit coupling", "program": "dft", "known_error": "In our tests on 11 semiconductors with no atom heavier than tellurium, r²SCAN's split-off energies were typically 5% under the measured ones (in Carrier and Wei, arXiv:cond-mat/0403409), while its gaps are usually too narrow, and its spin splittings have had only one test against measurement (Sakano et al., arXiv:1205.3005)."}, "notes": ["The bands, and so the gap, were made self-consistent with spin–orbit coupling, with no atom moved.", "The crystal has an inversion, which with time reversal keeps every level twofold, so no band's spins are split.", "Coordinates of k are in the reciprocal axes of the conventional cell.", "The remaining notes are on the crystal's structure and ground state.", "The gap in r²SCAN is typically 20 to 30% too narrow, by our tests."], "caution": "The crystal's structure or ground state is in some doubt; see the notes after the results.", "structure": {"cell": {"a": 5.286, "c": 3.1}, "sites": [["Al", "4f", 0.1768, 0.1768, 0], ["N", "4g", 0.1848, 0.8152, 0]], "relaxed_in": "r²SCAN", "starting_structure": "a calculated one from the Open Quantum Materials Database"}, "values": {"r²SCAN_gap_without_the_coupling_eV": 4.48, "r²SCAN_gap_with_the_coupling_eV": 4.48, "valence_top_at": "near k = (0.06, 0.06, 0)", "conduction_bottom_at": "Γ", "valence_spin_splitting_meV": 0, "valence_spin_splitting_coefficient_α_eV_Å": 0, "conduction_spin_splitting_meV": 0, "conduction_spin_splitting_coefficient_α_eV_Å": 0}, "measured": ["Measured on AlN (P63mc): band gap 6.02 eV (298 K, direct).", "Measured on AlN (adamantine, P63mc): band gap 6.2 eV (300 K).", "Measured on AlN (phase not stated): band gap 6.2 eV (extrapolated to 0 K, Varshni fit)."], "ground_state": {"method": "r²SCAN", "program": "dft", "energy_above_hull_meV_per_atom": 33, "magnetic_order": "none"}, "notes_on_the_results": {"notes": ["Without the coupling, neither edge is a threefold level that lies clear of the other bands, so no split-off energy is given.", "The remaining notes are on the crystal's structure and ground state.", "The crystal lies 33 meV per atom above another structure of this formula, a measured one (COD 9008860) in space group P6_3mc."]}, "run_times": {"this_property": ["r²SCAN+SOC single point with band energies (8 atoms, 90 k-points, with a search for the band edges over many further k-points): 4 s on 16 vCPUs (AMD EPYC)."]}}